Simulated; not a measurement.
{"formula": "SbNS", "space_group": "P2_1/c", "property": "orbital make-up of the electronic states", "method": {"name": "r²SCAN+rVV10, with Löwdin's projections of the states", "program": "our DFT code", "known_error": "In our tests on 61 crystals, our DFT code and VASP agreed within 0.05 eV on a centre and 1 point on a share nine times in ten, but another choice of orbitals often changes a share by 10 to 60% of itself, and typically moves a centre by 0.1 eV, or by 0.3 for an early metal's d and 0.7 for a metal's p."}, "notes": ["Our DFT code projects the states on free atoms' orbitals, made orthogonal by Löwdin's method, and our own script averages over energy, so counts and shares are approximate.", "A shell's centre is the mean energy of the middle 80% of its filled states, over all its element's atoms, and its marks are the means around their 10% and 90% points. Its count includes its share of the bonds, so a formally empty shell has one too.", "What a shell has below the lowest energy that is counted, as in the 2s bands of N, O and F, is left out, so its count can be short.", "Energies are from the valence-band top, and states are counted down to −12 eV, or −17 for Sb 5s. A shell may have gaps between its marks, so its centre is a mean and needn't be a level. Weight in a distant band can pull a mark far out, and the centre too.", "The shares of the highest filled and the lowest empty state are means over any states that are degenerate with them. Those within 0.3 eV can differ, since a flatter band nearby can outweigh that state.", "The rest of the states lies in shells that aren't named, such as most elements' outer s, or in no orbital, as between the atoms.", "These states are calculated without spin–orbit coupling, which would split Sb 5p.", "The remaining notes are on the crystal's structure and ground state.", "The gap in r²SCAN+rVV10 is typically 20 to 30% too narrow, by our tests."], "structure": {"cell": {"a": 8.523, "b": 5.009, "c": 8.61, "beta": 97.03}, "sites": [["Sb", "4e", 0.0964, 0.1656, 0.4107], ["N", "4e", 0.4971, 0.1062, 0.0142], ["S", "4e", 0.1563, 0.6841, 0.7217]], "relaxed_in": "r²SCAN+rVV10", "starting_structure": "a calculated one from the Alexandria database"}, "values": {"filled_shells": {"Sb 5s": {"electrons_per_atom": 1.8, "centre_eV": -8.33, "lower_mark_eV": -13.2, "upper_mark_eV": -2.4}, "Sb 5p": {"electrons_per_atom": 2.4, "centre_eV": -2.75, "lower_mark_eV": -5.4, "upper_mark_eV": -0.5}, "N 2p": {"electrons_per_atom": 3.0, "centre_eV": -6.55, "lower_mark_eV": -8.3, "upper_mark_eV": -5.4}, "S 3p": {"electrons_per_atom": 4.5, "centre_eV": -2.67, "lower_mark_eV": -5.9, "upper_mark_eV": -1.0}}, "shares_within_0.3_eV_of_the_valence_band_top_percent": {"Sb 5p": 53, "S 3p": 38, "Sb 5s": 6, "N 2p": 1, "the rest": 3}, "shares_within_0.3_eV_of_the_conduction_band_bottom_percent": {"Sb 5p": 68, "S 3p": 21, "Sb 5s": 1, "the rest": 11}, "shares_of_the_highest_filled_state_percent": {"Sb 5p": 55, "S 3p": 37, "Sb 5s": 4, "the rest": 3}, "shares_of_the_lowest_empty_state_percent": {"Sb 5p": 69, "S 3p": 20, "the rest": 11}}, "ground_state": {"method": "r²SCAN+rVV10", "program": "our DFT code", "energy_above_hull_meV_per_atom": 90, "magnetic_order": "none"}, "run_times": {"this_property": ["Our DFT code, r²SCAN+rVV10 single point with density of states (12 atoms, 45 k-points, 539-point k-mesh for the density of states): 25 s on 16 vCPUs (AMD EPYC)."]}}